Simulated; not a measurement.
{"formula": "NbN", "space_group": "Fm-3m", "property": "relaxed structure and ground state", "method": {"name": "AM05", "program": "VASP 6.6.1", "in_general": "The crystal is relaxed with density functional theory in VASP, a plane-wave PAW code, using AM05, a GGA functional, with spin. DFT starts from a learned potential's guess (PET-MAD or PET-OMat) where that lies near the starting structure, and from the starting structure too where the guess goes far. A few collinear magnetic orders are tried wherever a moment survives, and the relaxation keeps the starting symmetry unless such an order lowers it. All this is at 0 K, for perfectly ordered crystals, without zero-point energy, spin–orbit coupling, a Hubbard U or long-range dispersion forces. VASP gives the energies, forces and stresses, and our own optimiser moves the atoms and the cell, with the stress corrected for the finite cutoff.", "caveats": ["H₂ and N₂ may have been run in smaller boxes in this functional, which moves their energies by about 4 and 3 meV per atom."]}, "values": {"volume_Å3_per_atom": 10.45, "density_g_per_cm3": 8.49, "formation_energy_eV_per_atom": -1.079, "band_gap_eV": 0.0, "magnetic_order": "none"}, "structure": {"cell": {"a": 4.373}, "sites": [["Nb", "4a", 0, 0, 0], ["N", "4b", 0.5, 0.5, 0.5]], "relaxed_in": "AM05", "starting_structure": "a measured one from the Crystallography Open Database", "before_relaxation": {"space_group": "Fm-3m", "cell": {"a": 4.382}, "sites": [["Nb", "4a", 0, 0, 0], ["N", "4b", 0.5, 0.5, 0.5]]}}, "measured": ["Measured at an unlisted temperature: a = 4.382 Å (Yen et al., Journal of Applied Physics 38, 2268, 1967; COD 1539407). The relaxed volume is 0.6% smaller."], "notes_on_the_results": {"notes": ["Relaxed NbN: space group Fm-3m, 2 atoms in the primitive cell, 10.45 Å³ per atom, 8.49 g/cm³", "Neighbours: Nb has 6 N at 2.19 Å and 12 Nb at 3.09 Å [NbN₆ octahedron]. N has 6 Nb at 2.19 Å.", "Formation energy: −1.079 eV per atom, from bcc Nb (space group Im-3m) and N₂ molecules.", "Magnetism: no moments. No lower state came from starting with parallel spins.", "Band gap (AM05): none, so it is a metal. The density of states at the Fermi level, averaged over about 0.1 eV, is 0.44 per eV per atom."]}, "run_times": {"this_calculation": ["VASP, AM05 single point, 3 runs (2 atoms, light settings): from 7 s (12×12×12 k-mesh) to 11 s (12×12×12 k-mesh, spin-polarised) on 16 vCPUs, summing to 29 s.", "The learned potential PET-OMat, finite-difference Hessian to precondition DFT's relaxation, 2 runs (2 atoms): 10 to 11 s each on 4 vCPUs (AMD EPYC).", "VASP, AM05 relaxation, 2 runs (2 atoms, 3 steps): 28 s (13×13×13 k-mesh) and 40 s (17×17×17 k-mesh) on 16 vCPUs.", "VASP, AM05 single point with band energies (2 atoms, 13×13×13 k-mesh, bands at 177 k-points): 14 s on 16 vCPUs (Intel Xeon).", "Together these used 31 vCPU-minutes."]}}